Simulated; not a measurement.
{"formula": "RuCuAl2", "space_group": "P4/mmm", "property": "plasma frequency and Fermi velocity", "method": {"name": "r²SCAN", "program": "The DFT code and BoltzTraP2 26.3.1", "known_error": "In our tests on 28 metals, its plasma frequencies missed the measured ones by 13% in the median and were mostly too high, most of all in the magnets Fe and FeSn, at 1.7 and 2.6 times the measured."}, "notes": ["BoltzTraP2 interpolated the bands from 324 irreducible k-points. The sums over the Fermi surface are at 300 K, without spin–orbit coupling. The plasma frequency is Drude's, unscreened. All electrons are taken to have one mean free path λ, which isn't calculated. Correlations that make electrons heavier are left out."], "structure": {"cell": {"a": 3.042, "c": 5.673}, "sites": [["Ru", "1a", 0, 0, 0], ["Cu", "1b", 0, 0, 0.5], ["Al", "2h", 0.5, 0.5, 0.2423]], "relaxed_in": "r²SCAN", "starting_structure": "a calculated one from the Alexandria database"}, "values": {"plasma_frequency_eV": 5.79, "rms_fermi_velocity_1e5_m_per_s": 7.36, "resistivity_times_mean_free_path_1e-16_ohm_m2": 12.3, "lowest_plasma_frequency_eV": 5.05, "highest_plasma_frequency_eV": 6.12, "resistivity_times_mean_free_path_along_best_axis_1e-16_ohm_m2": 11.9, "resistivity_times_mean_free_path_along_worst_axis_1e-16_ohm_m2": 13.3}, "ground_state": {"method": "r²SCAN", "program": "dft", "energy_above_hull_meV_per_atom": 21, "magnetic_order": "none"}, "notes_on_the_results": {"notes": ["The plasma frequency is 6.12 eV in the ab plane and 5.05 along c, with a root mean square of 5.79. On their own k-mesh, these sums have 0.31 states per eV and atom at the Fermi level.", "The resistivity times λ is 11.9 × 10⁻¹⁶ Ω m² in the ab plane and 13.3 along c, with a harmonic mean of 12.3."]}, "run_times": {"this_property": ["r²SCAN single point with band energies, 3 runs (4 atoms, 810 k-points): from 6 s (bands at 140 k-points) to 8 s (bands at 320 k-points) on 4 vCPUs (AMD EPYC), summing to 21 s.", "BoltzTraP2, band interpolation and Boltzmann transport, 2 runs (4 atoms, 3 bands): 7 s (140 irreducible k-points) and 8 s (324 irreducible k-points) on 4 vCPUs (AMD EPYC).", "Together these used 2.4 vCPU-minutes."]}}